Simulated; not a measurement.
{"property": "migration barrier of a dopant or an impurity", "host": "TaN", "host_structure": "WC-type", "guest": "C", "defect": "interstitial C", "definition": "The highest point of the lowest path that was found on which the guest can travel without end in at least one direction, counted from the defect's lowest form (a form is a relaxed local minimum). As for diffusion in equilibrium, the path needn't pass through that form, though a guest that starts there has to get out of it first. The guest may take a host atom's site while that atom stays beside it (within 3.3 Å for the lowest form, unless the path has a lower one, and about 4.7 Å on the way). It leaves out the energy to form the defect, and any trapping at others.", "method": "Plane-wave PAW DFT in our DFT code, on the host's r²SCAN lattice, with the supercell fixed and all atoms free. Forms were relaxed from many starts and joined by climbing-image elastic bands, in r²SCAN at 420 eV, in 96 sites with 2×2×2 k-points. In all it took 41 relaxations and 49 bands in r²SCAN. r²SCAN's barrier is from single points on the deciding structures, at 520 eV with 5×5×4 k-points. It has no spin polarisation. There is no zero-point, thermal, spin–orbit or added dispersion term.", "known_errors": "r²SCAN missed 13 measured barriers of H, C, N and O in elemental metals by 0.18 eV on average (at worst 0.60 too high). No compound was checked. The search can miss a lower form or path. A second one, with other random starts and twice the effort, moved 3 of 97 barriers by over 0.1 eV. VASP, on the same structures, came within 0.02 eV of 18 r²SCAN barriers of closed-shell defects in hosts with a gap, on average, and 0.11 at worst.", "migration_barrier_eV": {"r2SCAN": 2.67}, "r2SCAN_barrier_is_for_travel": "in all three dimensions, to within about 0.05 eV", "directions": {"about": "These are r²SCAN's as relaxed, and those by extent count from form A. Directions and planes are in the conventional cell, and stand for their equivalents, which together may span more dimensions than one path does. All but the lowest had a lighter search, and so are upper bounds.", "r2SCAN_barriers_by_extent_of_travel_eV": {"within the (0 0 1) plane": 2.64, "in all three dimensions": 2.68}}, "path": {"about": "Structures and energies here are r²SCAN's as relaxed, before the final single points, and energies count from form A. A letter stands for all of a form's copies by symmetry, and a hop may be taken either way. Up to five of the lowest forms are listed, with those on the path. Other atoms than those named may lie well off their sites.", "forms": {"A": {"r2SCAN_energy_eV": 0.0, "is": "C 0.6 Å from a site of N, with a displaced N atom 1.3 Å from it. Nearest to the guest are 1 N at 1.28 Å and 3 Ta at 2.00 to 2.01 Å."}, "B": {"r2SCAN_energy_eV": 0.03, "is": "C 0.6 Å from a site of N, with a displaced N atom 1.3 Å from it. Nearest to the guest are 1 N at 1.29 Å and 2 Ta at 2.02 Å."}, "C": {"r2SCAN_energy_eV": 0.63, "is": "C on a site of N, with a displaced N atom 2.9 Å from it. Nearest to the guest are 6 Ta at 2.22 to 2.25 Å."}, "D": {"r2SCAN_energy_eV": 2.4, "is": "C between the sites. Nearest to the guest are 1 N at 1.51 Å and 3 Ta at 1.90 to 2.03 Å."}, "E": {"r2SCAN_energy_eV": 2.51, "is": "C between the sites. Nearest to the guest are 3 Ta at 1.90 to 1.91 Å and 6 N at 2.31 Å."}}, "hops": [{"hop": 1, "between": ["B", "A"], "largest_moves": "N by 1.0 Å and C by 0.8 Å", "r2SCAN_energies_along_it_eV": [0.03, 0.24, 0.65, 1.14, 0.55, 0.0]}, {"hop": 2, "between": ["E", "B"], "largest_moves": "C by 1.9 Å", "r2SCAN_energies_along_it_eV": [2.51, 2.68, 2.41, 2.07, 1.03, 0.32, 0.03], "is_the_highest": true}], "a_sequence_of_hops_that_repeats": [1, 2, 2, 1], "at_the_highest_saddle": "Nearest to the guest are 3 Ta at 1.89 to 1.96 Å, 1 N at 1.91 Å and 2 N at 2.29 Å."}, "r2SCAN_as_relaxed_by_sites_in_the_supercell_eV": {"96": 2.64}, "structures": {"about": "The cells are the host's r²SCAN ones. The atoms are those within 4.5 Å of the guest, in Å from it, as r²SCAN relaxed them. The saddle needn't lie beside the lowest form.", "space_group": "P-6m2 (187)", "conventional_cell_ang": [[2.936, 0.0, 0.0], [-1.468, 2.543, 0.0], [0.0, 0.0, 2.885]], "supercell_ang": [[0.0, -10.171, 0.0], [-8.808, 5.085, 0.0], [0.0, 0.0, -11.538]], "lowest_form": ["C 0.00 0.00 0.00", "N 0.00 0.00 1.28", "Ta -1.53 0.90 -0.93", "Ta 0.01 -1.77 -0.93", "Ta 1.55 0.89 -0.93", "N 0.01 0.00 -2.38", "Ta 0.01 -1.76 2.15", "Ta -1.52 0.89 2.15", "Ta 1.54 0.89 2.14", "N -1.44 -2.54 0.61", "N -2.92 0.03 0.61", "N -1.48 2.53 0.61", "N 1.45 -2.54 0.61", "N 1.49 2.53 0.61", "N 2.93 0.03 0.61", "Ta -2.92 -1.69 -0.84", "Ta 0.01 3.39 -0.84", "Ta 2.94 -1.69 -0.84", "N 0.01 0.00 3.61", "N -1.48 -2.56 -2.31", "N -2.95 0.00 -2.31", "N -1.47 2.57 -2.31", "N 1.49 -2.56 -2.31", "N 1.48 2.57 -2.31", "N 2.97 0.00 -2.31", "Ta -2.92 -1.69 2.05", "Ta 0.01 3.39 2.05", "Ta 2.94 -1.69 2.05", "Ta -1.46 0.85 -3.74", "Ta 0.01 -1.69 -3.74", "Ta 1.48 0.85 -3.74"], "highest_saddle": ["C 0.00 0.00 0.00", "Ta -0.15 1.86 0.26", "Ta 1.54 -1.06 0.26", "N 1.29 0.74 -1.20", "Ta -1.69 -0.98 0.19", "N -1.69 0.83 -1.31", "N -0.13 -1.88 -1.31", "N 1.42 0.82 1.77", "N -1.61 0.80 1.72", "N -0.11 -1.80 1.72", "Ta -0.15 1.63 -2.66", "Ta 1.34 -0.94 -2.66", "Ta 2.80 1.61 0.26", "Ta -1.60 -0.93 -2.67", "Ta -0.12 -3.46 0.23", "Ta -3.05 1.63 0.23", "Ta -0.11 1.63 3.13", "Ta 1.36 -0.91 3.13", "N 2.85 -1.80 -1.23", "N -0.13 3.37 -1.23", "Ta -1.58 -0.91 3.11", "N -3.09 -1.78 -1.23", "N -0.11 3.39 1.73", "N 2.88 -1.80 1.73", "N -3.09 -1.78 1.69", "Ta 2.80 1.62 -2.65", "N 1.33 0.77 -4.08", "Ta -0.13 -3.49 -2.67", "Ta -3.09 1.63 -2.67", "Ta 4.32 -0.92 0.24", "Ta 1.36 4.20 0.24", "N -1.60 0.78 -4.10", "N -0.13 -1.77 -4.10", "N 4.26 0.78 -1.20", "N 2.80 3.30 -1.20"]}, "warnings_in_any_run_including_those_set_aside": {"cutoff_below_recommended": "The cutoff of 420 eV is below the recommended 500 eV.", "neb_end_point": "The last end point has a residual force of 0.189 eV/Å, so the barrier from this end point is underestimated.", "changed_orbitals": "An atom's p, d or f electrons moved to other orbitals or atoms between two SCF runs."}, "run_times": ["a stretch of the search, which is many r²SCAN relaxations and elastic bands, in our DFT code, 4 runs (97 atoms): 2,617 to 6,676 s each on 16 vCPUs (AMD EPYC).", "r²SCAN single point, at the higher cutoff and on the finer mesh, in our DFT code, 4 runs (97 atoms): 290 to 319 s each on 16 vCPUs (AMD EPYC)."]}